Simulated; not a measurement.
{"formula": "Li2AcInO4", "space_group": "I-42m", "property": "orbital make-up of the electronic states", "method": {"name": "r²SCAN, with Löwdin's projections of the states", "program": "our DFT code", "known_error": "In our tests on 61 crystals, our DFT code and VASP agreed within 0.05 eV on a centre and 1 point on a share nine times in ten, but another choice of orbitals often changes a share by 10 to 60% of itself, and typically moves a centre by 0.1 eV, or by 0.3 for an early metal's d and 0.7 for a metal's p."}, "notes": ["Our DFT code projects the states on free atoms' orbitals, made orthogonal by Löwdin's method, and our own script averages over energy, so counts and shares are approximate.", "A shell's centre is the mean energy of the middle 80% of its filled states, over all its element's atoms, and its marks are the means around their 10% and 90% points. Its count includes its share of the bonds, so a formally empty shell has one too.", "What a shell has below the lowest energy that is counted, as in the 2s bands of N, O and F, is left out, so its count can be short.", "Energies are from the valence-band top, and states are counted down to −12 eV, or −17 for In 5s. A shell may have gaps between its marks, so its centre is a mean and needn't be a level. Weight in a distant band can pull a mark far out, and the centre too.", "The shares of the highest filled and the lowest empty state are means over any states that are degenerate with them. Those within 0.3 eV can differ, since a flatter band nearby can outweigh that state.", "The d shell of Ac is wide enough to take in part of the neighbours' states, so its weight in the filled states can be too high.", "The f shell of Ac is empty in the free atom, so its count is mixed in from other states, and its weight in the filled states depends much on the projection.", "These states are calculated without spin–orbit coupling, which would split In 5p.", "The remaining notes are on the crystal's structure and ground state.", "The gap in r²SCAN is typically 20 to 30% too narrow, by our tests.", "With spin–orbit coupling a gap in r²SCAN is usually too narrow, so it needn't be nearer the real one than the gap without."], "caution": "Some of these results are doubtful; see the notes after them.", "structure": {"cell": {"a": 5.499, "c": 6.969}, "sites": [["Li", "4d", 0, 0.5, 0.25], ["In", "2a", 0, 0, 0], ["Ac", "2b", 0, 0, 0.5], ["O", "8i", 0.2173, 0.2173, 0.1711]], "relaxed_in": "r²SCAN", "starting_structure": "a calculated one from the Alexandria database"}, "values": {"filled_shells": {"In 5s": {"electrons_per_atom": 0.6, "centre_eV": -4.08, "lower_mark_eV": -7.3, "upper_mark_eV": -2.6}, "In 5p": {"electrons_per_atom": 0.8, "centre_eV": -2.17, "lower_mark_eV": -3.7, "upper_mark_eV": -0.9}, "Ac 6d": {"electrons_per_atom": 1.2, "centre_eV": -1.98, "lower_mark_eV": -4.2, "upper_mark_eV": -0.7}, "Ac 5f": {"electrons_per_atom": 0.5, "centre_eV": -1.55, "lower_mark_eV": -3.8, "upper_mark_eV": -0.3}, "O 2p": {"electrons_per_atom": 5.0, "centre_eV": -1.28, "lower_mark_eV": -3.0, "upper_mark_eV": -0.3}}, "shares_within_0.3_eV_of_the_valence_band_top_percent": {"O 2p": 91, "Ac 5f": 2, "Ac 6d": 1, "the rest": 6}, "shares_within_0.3_eV_of_the_conduction_band_bottom_percent": {"O 2p": 18, "In 5s": 17, "Ac 6d": 1, "In 5p": 1, "Ac 5f": 1, "the rest": 63}, "shares_of_the_highest_filled_state_percent": {"O 2p": 90, "Ac 5f": 3, "the rest": 6}, "shares_of_the_lowest_empty_state_percent": {"In 5s": 16, "O 2p": 15, "Ac 6d": 1, "the rest": 67}}, "ground_state": {"method": "r²SCAN", "program": "our DFT code", "energy_above_hull_meV_per_atom": 57, "magnetic_order": "none"}, "notes_on_the_results": {"notes": ["The rest of the states lies in shells that aren't named, such as most elements' outer s, or in no orbital, as between the atoms. At the conduction-band bottom it is so large that the named shells are a poor description. Most metals' empty p shells aren't projected on, so their neighbours' counts and shares take in part of that weight."]}, "run_times": {"this_property": ["Our DFT code, r²SCAN single point with density of states (8 atoms, 7×7×7 k-mesh, 14×14×14 k-mesh for the density of states): 31 s on 16 vCPUs (Intel Xeon)."]}}